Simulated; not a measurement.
{"formula": "FeCo5Ga4", "space_group": "P4/mmm", "property": "relaxed structure and formation energy", "method": {"name": "r²SCAN", "program": "dft", "known_error": "On magnetic metals in our tests, it missed measured formation enthalpies by 0.08 eV per atom and volumes by 2% on average. Its competing phases and elements may have used one too. Put on one zero, their energies agreed within 0.13 meV per atom in nine of ten, but about one magnetic run in fifty ended in another state."}, "notes": ["A learned potential took the relaxation's first steps, and DFT finished it. No distortion of lower symmetry was looked for, except any that an order of spins or orbitals brings, so the crystal may be unstable against one.", "The hull is built from a list of measured and predicted phases of these elements, in the same method. Most of those were relaxed by a learned potential and then loosely by DFT, which in a few left the potential's cell as it was.", "In our tests the cohesive energies of 22 transition metals missed by 0.4 eV per atom on average, and a compound carries its elements' errors in proportion.", "The states at the Fermi level are averaged over about 0.1 eV.", "A label such as Co1 counts that element's sites, in the structure's order.", "The formation energy is relative to ferromagnetic bcc Fe, ferromagnetic fcc Co (lower in r²SCAN than its usual form) and α-Ga.", "Our list of phases has no other structure of this formula, so none was compared.", "r²SCAN puts the magnetic metals Cr, Fe and Co too low in energy beside many of their compounds, so one that has been made can seem unstable, most of all where that element is among its competing phases. In our tests, the formation energies of CoSb, Co₂P, Zr₂Co, HfCo₂, FeGe, FeSi and Cr₃Si lay about 0.1 to 0.2 eV per atom above measured ones, but those of Pt's alloys with Cr or Fe (CrPt₃, FePt, FePt₃ and Fe₃Pt) lay about as far below.", "r²SCAN can give a metal moments that are too large, or that the real one lacks, and can choose the wrong order."], "values": {"formation_energy_eV_per_atom": -0.2, "energy_above_hull_meV_per_atom": 14, "cohesive_energy_eV_per_atom": 4.17, "band_gap_eV": 0.0, "states_at_fermi_level_per_eV_per_atom": 0.26, "unenhanced_sommerfeld_coefficient_mJ_per_K2_per_mol_of_atoms": 0.6, "density_g_per_cm3": 8.98, "volume_Å3_per_atom": 11.64, "magnetic_order": "ferrimagnetic", "kind_of_order_is_decided_in_this_method": true, "net_moment_μB_per_formula_unit": 5.04, "dimensions_of_bonding": 3, "is_polar": false, "nearest_neighbours_Å": {"Fe–Co": 2.45, "Co–Ga": 2.47}, "neighbours": {"Fe": "8 Co at 2.45 Å, 2 Ga at 2.78 Å and 4 Fe at 2.89 Å", "Co1": "8 Ga at 2.47 Å and 6 Co (2 at 2.80 and 4 at 2.89 Å)", "Co2": "4 Fe at 2.45 Å, 4 Ga at 2.49 Å and 6 Co (1 at 2.71, 1 at 2.83 and 4 at 2.89 Å)", "Co3": "8 Ga at 2.48 Å and 6 Co (1 at 2.80, 1 at 2.83 and 4 at 2.89 Å)", "Ga1": "8 Co (4 at 2.48 and 4 at 2.49 Å), 1 Fe at 2.78 Å and 5 Ga (1 at 2.81 and 4 at 2.89 Å)", "Ga2": "8 Co (4 at 2.47 and 4 at 2.48 Å) and 6 Ga (1 at 2.80, 1 at 2.81 and 4 at 2.89 Å)"}, "lowest_mixture_of_other_formulas": [{"formula": "CoGa", "space_group": "Pm-3m", "share_of_atoms": 0.6, "formation_energy_eV_per_atom": -0.189, "structure_is_from": "the Materials Project"}, {"formula": "Co2FeGa", "space_group": "Fm-3m", "share_of_atoms": 0.4, "formation_energy_eV_per_atom": -0.252, "structure_is_from": "the Materials Project"}], "energy_above_that_mixture_meV_per_atom": 14}, "structure": {"cell": {"a": 2.885, "c": 13.982}, "sites": [["Fe", "1a", 0, 0, 0], ["Co", "1d", 0.5, 0.5, 0.5], ["Co", "2h", 0.5, 0.5, 0.0969], ["Co", "2h", 0.5, 0.5, 0.2996], ["Ga", "2g", 0, 0, 0.1991], ["Ga", "2g", 0, 0, 0.3999]], "relaxed_in": "r²SCAN", "before_relaxation": {"source": "a calculated one from the Alexandria database", "space_group": "P4/mmm", "cell": {"a": 2.874, "c": 14.4}, "sites": [["Fe", "1a", 0, 0, 0], ["Co", "1d", 0.5, 0.5, 0.5], ["Co", "2h", 0.5, 0.5, 0.0956], ["Co", "2h", 0.5, 0.5, 0.2993], ["Ga", "2g", 0, 0, 0.1972], ["Ga", "2g", 0, 0, 0.3992]]}}, "notes_on_the_results": {"notes": ["The relaxed crystal is itself among the listed phases, one from Alexandria."]}, "run_times": {"relaxation_and_ground_state": ["The learned potential PET-OMat, first guess at the structure, which DFT may not use (10 atoms): 7 s on 4 vCPUs (Intel Xeon).", "r²SCAN single point (10 atoms, 72 k-points, spin-polarised): 2.1 min on 4 vCPUs (AMD EPYC).", "r²SCAN single point, 11 runs (spin-polarised, light settings): from 26 s (20 atoms, 196 k-points) to 2.5 min (10 atoms, 392 k-points) on 16 vCPUs (AMD EPYC), summing to 17 min.", "r²SCAN relaxation, 4 runs (spin-polarised): from 10 s (10 atoms, 324 k-points, 8 steps) to 39 s (20 atoms, 160 k-points, 5 steps) on 16 vCPUs (AMD EPYC), summing to 90 s.", "r²SCAN single point, 5 runs (10 atoms, light settings): from 14 s to 34 s (both of those: 392 k-points, spin-polarised) on 4 vCPUs, summing to 2.2 min.", "r²SCAN single point, 12 runs (spin-polarised): from 11 s (10 atoms, 864 k-points) to 43 s (20 atoms, 420 k-points) on 16 vCPUs (AMD EPYC), summing to 3.8 min.", "r²SCAN single point, with its SCF unconverged, 4 runs (10 atoms, 392 k-points, spin-polarised, light settings): 3.4 to 6.2 min each on 4 vCPUs, summing to 19 min.", "r²SCAN single point with band energies (10 atoms, 864 k-points, bands at 198 k-points, spin-polarised): 17 s on 16 vCPUs (AMD EPYC).", "Together these used 7.5 vCPU-hours."]}}